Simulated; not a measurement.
{"series": "Scattering at Ru2Al3(110), with roughness on the atoms' scale", "what_changes": "the roughness", "about": "These values are gathered from the members' own records, and the series may have further members that aren't given here. A pair of members is compared in the methods that have both. The methods disagree on it if two put it in opposite orders, each by more than any stated margin, and it's otherwise too close to tell if one is within that margin. Signs are counted likewise. A percentage is null where the mean size is within the margin. Agreement between methods doesn't show that they're right.", "quantities": [{"quantity": "drift_lost", "methods_and_checks": ["Plane-wave PAW DFT in the DFT code gave the probabilities with which the face reflects each Bloch state at the Fermi level of a half-infinite crystal into each other one. Boltzmann's equation then gave what that costs a current along the face, with the crystal's own band velocities and one mean free path for all states. Nothing is fitted. Structures were relaxed in r²SCAN (with rVV10 under a sheet), in cells about 1 nm wide, but for steps and ordered layers. A learned potential first relaxed any defects and roughness, and annealed or melted any cover that was laid at random, which may have ordered. All methods share those structures. Faces and their endings were chosen by their geometry, and not by their energies. drift_lost is 0 for a face that keeps every electron's velocity along it, and 1 for a diffuse one, and it passes 1 where electrons are turned back. One minus it is the specularity that gives a thick film the same resistivity under Fuchs' boundary condition on this crystal's own Fermi surface. That isn't the one that the free-electron formula would fit, nor the share that keeps its wavevector. The added resistivity times the thickness is for one such face on a film that is much thicker than the mean free path, and doesn't depend on that path. Both are means over the current's directions in the face, unless one is named. A point defect's cross-section is the rise in drift_lost over the flat bare face's, times the area for each defect. The atoms are frozen. Left out are roughness on scales beyond the cell, any conduction by surface states or by a covering layer itself, collisions while an electron lingers at the face, and a thin film's own quantised bands. This method missed its lab check. The main method differed from 14 measured rises in resistivity of thin single-crystal films, of 6 elemental metals, by a factor of 1.8 on average (all too low), with a guessed roughness or cover and the other face diffuse. In the one magnet it was over fourfold too low. It differed from 12 measured effects of covering or roughening a face by a factor of 2.0 on average, and on differences between one metal's covers did hardly better than predicting none. Nearly all of those measurements are from one laboratory. No compound has a firm check. Earlier calculations of scattering at faces missed too. For adsorbates in eight small cells, a cutoff of 570 eV, a thicker slab and a denser self-consistent mesh each moved drift_lost by at most 1.5%, four times the summed k-points by at most 3% (but one bare face's by 7%), and a deeper and finer relaxation by at most 6%. Cells 1.5 times as wide moved it by at most 3% for four rough faces and by +13% for an oxidised one, and raised four lone adsorbates' cross-sections by 0 to 23%. A smearing of 0.2 eV can itself change a face's reflections. Quantum wave packets, in tight-binding models fitted to DFT, were run on wide unrelaxed films 4 to 10 nm thick, with a lifetime of 15 fs. Their rise over the bulk's resistivity was the following multiple of this model's for the same finite film: 1.07 to 1.4 for rough Cu(111) and Cu(100), 1.4 to 1.6 for rough Rh(111), 1.6 to 2.4 for rough Mo(100), 0.8 to 0.9 for flat Cu(111), 1.2 to 1.3 for flat Rh(111), and 1.6 to 1.9 for flat Mo(100). On flat Cu(100) they gave a rise of 2 to 4%, where this model gives under 0.5%."], "members": [{"member": "flat and bare", "r²SCAN": 0.419, "PBEsol": 0.392, "LAK": 0.407}, {"member": "half of a further layer, on random sites", "note": "A whole layer of the conductor is 2.18 Å thick. Its two samples' drift_lost differs by 0.11.", "r²SCAN": 0.811, "PBEsol": 0.817, "LAK": 0.824}, {"member": "half of a further layer, as a strip between two straight steps", "note": "A whole layer of the conductor is 2.18 Å thick. Its steps are about 14.3 Å apart.", "r²SCAN": 0.81, "PBEsol": 0.81, "LAK": 0.805}], "agreement": {"margin": 0.02, "all methods": {"on_each_member's_sign": {"agree": 3, "disagree": 0}, "on_each_pair's_order": {"agree": 2, "disagree": 0, "too_close_to_tell": 1}}, "PBEsol against r²SCAN": {"on_each_member's_sign": {"agree": 3, "disagree": 0}, "on_each_pair's_order": {"agree": 2, "disagree": 0, "too_close_to_tell": 1}, "mean_difference": -0.007, "mean_absolute_difference_as_percent_of_the_mean_size": 1.6, "mean_absolute_difference_in_changes_between_members_as_percent_of_their_mean_size": 8.4}, "LAK against r²SCAN": {"on_each_member's_sign": {"agree": 3, "disagree": 0}, "on_each_pair's_order": {"agree": 2, "disagree": 0, "too_close_to_tell": 1}, "mean_difference": -0.00133, "mean_absolute_difference_as_percent_of_the_mean_size": 1.5, "mean_absolute_difference_in_changes_between_members_as_percent_of_their_mean_size": 6.4}}}]}